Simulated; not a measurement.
{"formula": "Sc2InAl", "space_group": "I4/mmm", "property": "altermagnetism and spin splitting", "method": {"name": "r²SCAN", "program": "dft", "known_error": "Its classing of a given order agreed with a second analysis for all 137 antiferromagnets in our tests, so it is as sure as the calculated order and structure."}, "notes": ["The remaining notes are on the crystal's structure and ground state.", "r²SCAN can give a metal moments that are too large, or that the real one lacks, and can choose the wrong order."], "caution": "The crystal's structure or ground state is in some doubt; see the notes after the results.", "values": {"is_altermagnet": false, "largest_spin_moment_within_a_sphere_μB": 0.33}, "structure": {"cell": {"a": 4.406, "c": 8.566}, "sites": [["Sc", "4d", 0, 0.5, 0.25], ["In", "2a", 0, 0, 0], ["Al", "2b", 0, 0, 0.5]], "relaxed_in": "r²SCAN", "starting_structure": "a calculated one from the Alexandria database"}, "ground_state": {"method": "r²SCAN", "program": "dft", "energy_above_hull_meV_per_atom": 17, "magnetic_order": "antiferromagnetic"}, "notes_on_the_results": {"notes": ["In the calculated order, spins are parallel out to 3.12 Å, and opposed in all of the Sc–Sc pairs at 4.28 Å and in none at 4.41 Å. The real crystal's pattern can be another.", "It isn't an altermagnet, since a translation takes one spin's atoms to the other's, which makes the two spins' bands the same at every k-point. None of the orders that were searched is one.", "The remaining notes are on the crystal's structure and ground state.", "Another structure of this formula, one from Alexandria in space group P4/mmm, lies 8 meV per atom below the crystal."]}}